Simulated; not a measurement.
{"formula": "Tl2VBr5Cl", "space_group": "I4mm", "property": "refractive index and optical absorption", "method": {"name": "r²SCAN+U+rVV10 by independent particles, moved to HSE06's gap, without excitons, local fields, phonons or spin–orbit coupling", "program": "dft", "known_error": "We have no test on magnets, and in our tests on 54 other crystals with direct gaps over 1.2 eV, it missed the refractive index measured below the gap by 3% on average."}, "notes": ["HSE06 can hold up moments and open a false gap in a compound that is really a metal, as many with one d electron or a mixed valence are.", "The onsets share the error of HSE06's gap. In our tests on 44 magnetic insulators of 3d metals, HSE06 missed the measured gap, mostly an edge of absorption, by 0.7 eV on average, and was usually too wide.", "The remaining notes are on the crystal's structure and ground state.", "In our tests on five chlorides and bromides, the gap in r²SCAN with a U was up to 1.5 eV too narrow.", "r²SCAN+U+rVV10 can choose the wrong magnetic order, or give one to a crystal that really has none.", "A U can give moments to a compound with one d electron that really has none, as it does the metal SrVO₃, and VO₂, whose ions really pair."], "caution": "Some of these results are doubtful; see the notes after them.", "structure": {"cell": {"a": 7.41, "c": 9.347}, "sites": [["Tl", "4b", 0, 0.5, 0], ["V", "2a", 0, 0, 0.2532], ["Br", "2a", 0, 0, 0.9959], ["Br", "8c", 0.2397, 0.2397, 0.25], ["Cl", "2a", 0, 0, 0.493]], "relaxed_in": "r²SCAN+U+rVV10 (U = 1 eV on V)", "starting_structure": "a calculated one from the Alexandria database"}, "values": {"refractive_index_at_long_wavelengths": 2.39, "electronic_permittivity": 5.69, "refractive_index_at_589_nm": 2.87, "refractive_index_at_589_nm_by_polarisation": {"across c": 2.82, "along c": 3.0}, "birefringence_at_long_wavelengths": 0.224, "birefringence_at_589_nm": 0.182, "abbe_number": null, "onset_of_direct_absorption_at_1_per_μm_eV": 1.63, "onset_above_band_gap_eV": 0.08, "onset_of_direct_absorption_at_10_per_μm_eV": 2.09, "direct_absorption_at_589_nm_per_μm": 11, "efficiency_of_an_ideal_solar_cell_0.5_μm_thick_by_direct_absorption_percent": 28.0}, "ground_state": {"method": "r²SCAN+U+rVV10", "program": "dft", "energy_above_hull_meV_per_atom": 23, "magnetic_order": "antiferromagnetic", "kind_of_order_is_decided_in_this_method": false}, "notes_on_the_results": {"notes": ["Every transition is moved up by 0.83 eV, which makes the least direct gap 1.57 eV, as in HSE06. The band gap in HSE06 is 1.55 eV, and without phonons nothing is absorbed between the two.", "The transition across r²SCAN+U+rVV10's least direct gap is weak: its Kane energy 2|p|²/m is 0.04 eV, as a mean over polarisations (0.00 across c and 0.11 along c). No transition at that point up to 3.0 eV higher has a mean Kane energy of 1 eV.", "Some polarisation reaches 1 per μm at 1.59 eV, and at 1.90 eV all of them do, a spread of 0.31 eV. By axis, it is first reached at 1.85 eV across c and 1.59 eV along c.", "Up to 9 eV, the mean ε₂, smoothed by 0.1 eV, has peaks of 3.8 at 2.3 eV, 2.4 at 3.2 eV, 3.6 at 4.5 eV and 7.5 at 5.9 eV.", "Light of 589 nm lies above the direct gap, so the index there is the real part of a complex one, which we haven't tested and which can change fast with the wavelength. The mean index doesn't rise from 656 nm to 486, where it is 2.80 and 2.13, so it has no Abbe number.", "Sunlight (AM1.5G) offers 27.2 mA/cm² above the band gap of 1.55 eV, of which a film 500 nm thick on a mirror, with no reflection at its front, absorbs 24.3. With only the radiative loss of a perfect absorber with that gap, a film's efficiency would be 28.0%. That is as uncertain as the absorption near the edge.", "The shift exceeds the gap that it corrects, so the strength of the absorption near the edge is uncertain. Where that absorption is strong, the index is uncertain too, even at long wavelengths. In a magnet one shift for all transitions is crude, and those within an ion's own shell, which colour many such crystals, are missing. If p, d or f levels of Tl form a band edge, spin–orbit coupling mixes them, which can brighten a weak or forbidden transition, though not one that parity forbids, and can shrink the spread between polarisations.", "The order of its spins splits polarisations that the given structure makes alike, so the spread of the onsets is unsure, and the birefringence may owe something to that order.", "The remaining notes are on the crystal's structure and ground state.", "The magnetic order is undecided, since the lowest states are too close to rank with confidence. The spins lie 7.0 Å or more apart and hardly couple, so they would be paramagnetic at all but the lowest temperatures.", "The gap depends on the order: in r²SCAN+U+rVV10 and on the same k-points, another state, with a net moment of 1.0 μB per formula unit, has a gap that is 0.14 eV narrower."]}, "run_times": {"this_property": ["HSE06 single point with band energies (18 atoms, 16 k-points, bands at 3 k-points, spin-polarised): 77 s on 16 vCPUs (Intel Xeon).", "r²SCAN+U+rVV10 single point with independent-particle optics (18 atoms, 72 k-points, 36-point k-mesh for the optics, 182 bands, k·p interpolation between the k-points, spin-polarised): 3.8 min on 16 vCPUs (Intel Xeon).", "r²SCAN+U+rVV10 single point with independent-particle optics (18 atoms, 72 k-points, 1 k-point for the optics, 39 empty bands, spin-polarised): 26 s on 16 vCPUs (AMD EPYC).", "Together these used 88 vCPU-minutes."]}}